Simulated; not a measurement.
{"formula": "Cs7NbIn3As5", "space_group": "P-1", "property": "band gap", "method": {"name": "HSE06, without phonons or spin–orbit coupling, but for the values that name the coupling", "program": "dft", "known_error": "In our tests on 150 semiconductors to which it gave 1 to 4 eV, HSE06 missed the measured gap by 0.3 eV on average, and was up to about 1 eV too narrow in ionic ones."}, "notes": ["HSE06's band edges were sought on its k-mesh, at points where the ground state's bands lie at or near their edges, and where its own levels pointed to a narrower gap. So a place that symmetry doesn't fix is usually taken from those bands, and is only rough.", "Coordinates of k are in the reciprocal axes of the conventional cell."], "values": {"band_gap_eV": 1.66, "gap_type": "indirect", "valence_top_at": "zone-boundary point k = (0, 0.5, 0.5)", "conduction_bottom_at": "near k = (−0.14, 0.19, 0.43)", "least_direct_gap_eV": 1.7, "least_direct_gap_at": "zone-boundary point k = (0, 0.5, 0.5)", "band_gap_with_spin_orbit_eV": 1.65}, "structure": {"cell": {"a": 8.802, "b": 9.618, "c": 14.737, "alpha": 85.31, "beta": 86.36, "gamma": 86.73}, "sites": [["Cs", "2i", 0.1755, 0.1376, 0.3581], ["Cs", "2i", 0.1923, 0.6838, 0.8743], ["Cs", "2i", 0.2425, 0.5114, 0.4669], ["Cs", "2i", 0.2537, 0.9934, 0.0262], ["Cs", "2i", 0.2679, 0.7529, 0.2531], ["Cs", "2i", 0.3047, 0.8376, 0.5983], ["Cs", "2i", 0.3047, 0.4228, 0.1128], ["Nb", "2i", 0.3553, 0.1061, 0.7716], ["In", "2i", 0.0693, 0.31, 0.8683], ["In", "2i", 0.0913, 0.2225, 0.6232], ["In", "2i", 0.3698, 0.4524, 0.7044], ["As", "2i", 0.0451, 0.4898, 0.7023], ["As", "2i", 0.0825, 0.0474, 0.7876], ["As", "2i", 0.3861, 0.2984, 0.876], ["As", "2i", 0.4102, 0.2058, 0.6092], ["As", "2i", 0.4859, 0.0993, 0.1919]], "relaxed_in": "r²SCAN+rVV10", "starting_structure": "a measured one from the Crystallography Open Database"}, "ground_state": {"method": "r²SCAN+rVV10", "program": "dft", "energy_above_hull_meV_per_atom": 0, "band_gap_eV": 1.37, "magnetic_order": "none"}, "notes_on_the_results": {"notes": ["At their nearest, the two edges' k-points lie 0.22 Å⁻¹ apart.", "The gap with spin–orbit coupling is HSE06's, less the 0.01 eV that the coupling takes from the gap in r²SCAN on this structure."]}, "run_times": {"this_property": ["HSE06 single point with band energies (32 atoms, 4 k-points, bands at 8 k-points): 78 s on 32 vCPUs (AMD EPYC).", "r²SCAN single point, 2 runs (32 atoms): 13 s (8 k-points) and 29 s (36 k-points) on 16 vCPUs (AMD EPYC).", "r²SCAN single point with band energies, 3 runs (32 atoms, 8 k-points): from 25 s (bands at 30 k-points) to 69 s (bands at 63 k-points) on 16 vCPUs (AMD EPYC), summing to 2.1 min.", "r²SCAN+SOC single point with band energies (32 atoms, 8 k-points, with a search for the band edges over many further k-points): 61 s on 16 vCPUs (AMD EPYC).", "Together these used 1.7 vCPU-hours.", "Of these, the runs added for a study of the band edges with spin–orbit coupling (methods run: r²SCAN, r²SCAN+SOC) used 61 vCPU-minutes.", "A calculation may also rest on runs that weren't added for it."]}}